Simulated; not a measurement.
{"step": "Ru(chd)(CO)3* → Ru(cyclo[CH2CHCHCHCHCH])(CO)3* + H*", "covered_by": "O*, 12 in the cell, or 7.5 a nm²", "abbreviations": {"chd": "1,3-cyclohexadiene, C6H8"}, "face": "Ru(0001)", "about": "Part of a network of reactions for the thermal atomic layer deposition of Ru on itself. The slab was cut from the crystal at rev-vdW-DF2's lattice (a = 2.711, c = 4.276 Å), and is 6.4 Å thick, with its lowest 50% of atoms held. In rev-vdW-DF2's tests of this slab with Cl, CO and an adatom, a finer k-mesh than the energies' moved an energy of adsorption by up to 0.01 eV (0.5%), a wider cell (where the site was the same) by 0.01 eV (0.6%), and more held layers by 0.07 eV (3.3%), where the percentages are of those energies' mean size.", "method": "Plane-wave PAW DFT in our DFT code. rev-vdW-DF2 made the structures and vibrations, from starts that learned potentials proposed, and r²SCAN+rVV10, optB88-vdW and RPBE are single points on those structures. optB88-vdW is close kin to rev-vdW-DF2, so their agreement shows little. RPBE has no dispersion, so it binds large fragments too weakly, to the slab and to each other. A star marks what is adsorbed. Energies are electronic, with no zero-point energy unless they say so. PET-MAD ran with D3 dispersion. The slab is Ru100, with its lowest 50 atoms held, in a cell of 1.59 nm² by 25 Å, with a dipole correction. Its k-mesh is 2×2 shifted for structures and 3×3 shifted for energies, which are extrapolated from a Gaussian smearing of 0.2 eV. Each energy had a search for lower electronic states. rev-vdW-DF2's also tested for a magnet, and the other methods have spin only where it found one. In a bond or a structure the slab's atoms are marked (s) and the layer's (l), and z is from the slab's highest atom under the layer alone. Atoms count as bonded within 1.22 times the sum of their covalent radii plus 0.1 Å, and hollows of different stacking aren't told apart. Wavenumbers are with the slab held still, so by the reduced mass the stretch of a bond to one of its atoms is too low, by up to about half where that atom is much the lighter. The layer is held still too, so the stretch of a heavy atom's bond to one of its light atoms can be several times too low. The layer's copies are spectators, and whatever the equation names is added to them. Every structure has that same count, which stay whole on the slab but are arranged anew, and its energy is taken against the layer alone, as its own search arranged it, which needn't be the lowest way. What is added can squeeze the spectators into the rest of a small cell, which can cost more than on a wide face at this coverage. Only a metal atom that is added, bare or in a complex, may bond to spectators, and not if one of its ligands is their like. Any other bond to one counts as another species, and so as another step. Whether such a layer would form, or last at a process's temperature, isn't tested here. Each reactant and product is at its lowest found, in a cell of its own with the whole layer. But Ru(chd)(CO)3* was sought by landing the free molecule, so a lower form may lie behind a barrier. A path may pass through such a form, and the values still count from the given one.", "the_layer_alone_in_rev-vdW-DF2": {"copies_by_their_bonds": {"O to 3 Ru": 12}}, "search": "The learned potential PET-MAD began 18 scans and 40 guesses with the bonds half made, tried tops in 80 further arrangements of the spectators, and refined the lowest. DFT tried 2 of its lowest paths, and a lower one may exist. Moves between sites, of the spectators too, are taken to be faster than the step.", "known_errors": ["Against 15 barriers of small molecules on Ru, Rh, Ir and NiAl, derived from measurements (three are those of functionals that match molecular beams, one of them RPBE), the mean absolute error was 0.41 eV (46% of the mean size) in rev-vdW-DF2, 0.50 (55%) in r²SCAN+rVV10, 0.35 (39%) in optB88-vdW and 0.16 (18%) in RPBE. On average rev-vdW-DF2 put the 7 from the gas 0.56 eV (77%) too low, the 5 splittings on the surface 0.29 eV (31%) too low and the 3 recombinations 0.28 eV (22%) too high. In rev-vdW-DF2, 29 differences between them of over 0.2 eV (0.87 on average) were 58% off, and 86% had the right sign. So rev-vdW-DF2 missed our pass mark (0.2 eV and 25%, with differences under 50% off and 85% right in sign). RPBE met it. Trends between faces are barely tested. No measured case had a halogen, a precursor or a large ligand, or was on Mo or a silicide.", "In all 26 whole reactions that were checked against tabulated enthalpies (of metal halides, carbonyls and RuO₄), all four methods put the way from the gaseous precursor to the film too far uphill, by a mean 1.6 to 1.9 eV a molecule (47% to 57% of the mean size). Their spread doesn't show this error, and how it's shared among the steps is unknown.", "That check is of clean faces. Among spectators only two values were checked, water's binding among O on Ru and CO's barrier to burning among O on Rh (with 0.44 of a layer, against the measured 0.5), and the mean absolute error was 0.18 eV (20% of the mean size) in rev-vdW-DF2, 0.33 (37%) in r²SCAN+rVV10, 0.18 (21%) in optB88-vdW and 0.27 (30%) in RPBE. These are too few for a pass.", "A lower arrangement may exist. A fragment that is no step's reactant has seldom had such a start.", "Of 161 random states and tops on covered faces, a search twice as long from another seed found one lower by over 0.1 eV for 29 (18%), by 1.12 eV at most, and only a higher one for 25. It found one for 1 of the 2 that had none.", "In 14 random cases with no spin in the narrower cells, VASP's r²SCAN+rVV10 gave the saddles' heights over their two ends within 0.008 eV of this program's on average (1.0% of their mean size), and 0.04 eV at worst."], "outcome": "The top is a saddle that was converged on DFT's forces, with a negative curvature along its mode. DFT relaxations from its two sides gave the structures before and after it. Those could stop at 0.05 eV/Å, so either may be a shelf and no true minimum.", "top_above_the_reactants_eV": {"covered": {"rev-vdW-DF2": 1.16, "r²SCAN+rVV10": 1.11, "optB88-vdW": 1.21, "RPBE": 1.66, "range": "0.55 eV, 43% of their mean size (0.10 eV without RPBE)"}, "clean": {"rev-vdW-DF2": 0.54, "r²SCAN+rVV10": 0.52, "optB88-vdW": 0.59, "RPBE": 0.92}}, "top_above_the_free_molecule_eV": {"covered": {"rev-vdW-DF2": -1.46, "r²SCAN+rVV10": -1.97, "optB88-vdW": -1.22, "RPBE": 1.61, "range": "3.58 eV, 229% of their mean size (0.75 eV without RPBE)", "signs": "differ, but only by RPBE's"}, "clean": {"rev-vdW-DF2": -3.19, "r²SCAN+rVV10": -3.87, "optB88-vdW": -2.85, "RPBE": -0.27}}, "rise_of_the_top_from_the_clean_face_eV": {"rev-vdW-DF2": 1.74, "r²SCAN+rVV10": 1.9, "optB88-vdW": 1.64, "RPBE": 1.88, "range": "0.26 eV, 15% of their mean size (0.26 eV without RPBE)", "signs": "agree"}, "entrance": "PET-MAD pressed the molecule through the layer onto the slab and lifted it off in several ways, and DFT relaxed only the highest point of the lowest one or two, with the height of its centre held and springs that keep its bonds from stretching far, which can raise it. A point whose layer then moved by over 0.8 Å is passed over, so the easiest way in may be lower. It lay 2.9 Å from the slab, and at -0.44 eV against the free molecule in rev-vdW-DF2. So no clear barrier over the gas was seen, but the potential may hide one further in.", "rates": {"about": "By transition-state theory, at kT/h over the highest in free energy of the top and the two sides, with no tunnelling, diffusion or count of equivalent paths. Where two fragments meet, a constant is per site, and is to be multiplied by both coverages. The adsorbate's atoms vibrate harmonically on a rigid slab, with imaginary modes and those under 50 cm⁻¹ raised to that, which understates the entropy of what is loosely bound. They leave out the layer's own vibrations and the entropy of its arrangements. The products apart have no energy here, so no rise to them is counted.", "°C": [200, 300, 400], "forward": {"rev-vdW-DF2_zero_point_change_to_the_top_eV": -0.21, "rev-vdW-DF2_prefactor_over_the_top_at_300_°C_per_s": "1.3e+14", "log10_rate_constant_per_s": {"rev-vdW-DF2": [3.8, 5.7, 7.1], "r²SCAN+rVV10": [4.4, 6.2, 7.5], "optB88-vdW": [3.3, 5.3, 6.7], "RPBE": [-1.5, 1.3, 3.3], "range": [5.9, 4.9, 4.2], "range_without_RPBE": [1.1, 0.9, 0.8]}}, "from_the_gas": {"about": "Of an ideal gas that is trapped at every collision, and then either leaves or takes this step, on 15 sites a nm². It assumes a free way to where the path begins, which may be a ready hole in the layer, so the real chance may be orders of magnitude lower.", "collisions_per_site_and_s_at_10_Pa": [5000.0, 4500.0, 4200.0], "log10_chance_per_collision_if_the_way_in_is_free": {"rev-vdW-DF2": [0.0, 0.0, 0.0], "r²SCAN+rVV10": [0.0, 0.0, 0.0], "optB88-vdW": [0.0, 0.0, 0.0], "RPBE": [-22.3, -19.5, -17.4], "range": [22.3, 19.5, 17.4], "range_without_RPBE": [0.0, 0.0, 0.0]}}}, "in_rev-vdW-DF2": {"apart": {"Ru(chd)(CO)3*": "Ru to 3 Ru; C to 1 Ru; C to 3 Ru (×2); O to 1 Ru (×2)"}, "along_the_path": {"before": {"eV_against_the_top_on_the_structures_mesh": -0.26, "parting_C8–H9_Å": 1.16, "bonded": "Ru to 3 Ru; C to 1 Ru (×3); H to 1 Ru; C to 2 Ru; O to 1 Ru"}, "top": {"eV_against_the_top_on_the_structures_mesh": 0.0, "parting_C8–H9_Å": 1.53, "bonded": "Ru to 3 Ru; C to 1 Ru (×4); H to 1 Ru; C to 2 Ru; O to 1 Ru"}, "after": {"eV_against_the_top_on_the_structures_mesh": -0.36, "parting_C8–H9_Å": 2.33, "bonded": "Ru to 3 Ru; C to 1 Ru (×4); H to 3 Ru; C to 2 Ru; O to 1 Ru"}}, "at_the_top": {"bonds_to_the_slab_Å": {"Ru1–Ru(s)": [2.64, 2.67, 2.96], "C4–Ru(s)": [2.38], "C6–Ru(s)": [2.49], "C8–Ru(s)": [2.32], "H9–Ru(s)": [1.7], "C16–Ru(s)": [2.09], "C18–Ru(s)": [2.19, 2.28], "O19–Ru(s)": [2.23]}, "own_bonds_Å": {"Ru1–C2": 2.17, "C2–C4": 1.45, "C4–C6": 1.44, "C6–C8": 1.45, "C8–C11": 1.53, "Ru1–C14": 2.19, "C2–C14": 1.43, "C11–C14": 1.51, "Ru1–C16": 2.09, "C16–O17": 1.18, "Ru1–C18": 1.98, "C18–O19": 1.22, "Ru1–C20": 1.88, "C20–O21": 1.15}, "bader_charge_e": -0.41, "bader_charges_e": {"Ru1": 0.6, "C2": -0.09, "C4": -0.12, "C6": -0.14, "C8": -0.1, "C11": 0.05, "C14": -0.08, "C16": 0.76, "O17": -1.07, "C18": 0.53, "O19": -1.07, "C20": 0.99, "O21": -1.08}, "work_function_eV": {"the_layer_alone": 6.06, "with_it": 5.3}, "wavenumbers_cm-1": "832i 46 59 75 85 95 109 113 133 163 177 210 225 256 263 283 302 317 362 374 392 404 431 460 474 494 509 529 545 572 583 792 803 844 863 875 906 929 961 1002 1070 1112 1123 1154 1191 1266 1288 1353 1356 1380 1411 1441 1541 1726 1797 2009 2888 2933 2956 3019 3050 3055 3074", "to_the_nearest_spectators_Å": ["H7–O(l) 2.15", "H10–O(l) 2.32", "H5–O(l) 2.41"], "structure_Å": "Ru1 0.00 0.00 2.12; C2 -1.54 0.93 3.32; H3 -1.10 1.69 3.97; C4 -2.52 1.39 2.35; H5 -2.75 2.46 2.38; C6 -3.60 0.51 1.98; H7 -4.59 0.98 2.00; C8 -3.60 -0.92 2.27; H9 -3.11 -1.95 1.25; H10 -4.60 -1.33 2.43; C11 -2.61 -1.40 3.34; H12 -2.24 -2.42 3.13; H13 -3.21 -1.50 4.27; C14 -1.48 -0.45 3.67; H15 -0.99 -0.70 4.61; C16 1.02 1.81 1.94; O17 1.56 2.55 2.68; C18 0.06 -1.91 1.62; O19 0.26 -3.03 2.07; C20 1.28 -0.31 3.47; O21 2.09 -0.53 4.26; Ru(s) 1.80 -0.94 -0.03; Ru(s) 0.52 1.47 -0.05; Ru(s) -0.85 -1.01 -0.16; Ru(s) -2.18 1.36 0.00; Ru(s) -3.54 -0.94 -0.05; Ru(s) 0.51 -3.30 -0.14; O(l) -6.24 2.09 1.19; O(l) -6.26 -2.40 1.21; O(l) -2.18 4.49 1.23"}}, "run_times": ["a search for a fragment's layers with the learned potential PET-MAD (137 atoms): 3,325 s on 16 vCPUs (AMD EPYC).", "anneals by molecular dynamics, and relaxations with a learned potential, and not DFT (112 atoms): 113 s on one shared H100.", "relaxations with a learned potential, and not DFT (112 atoms): 1 s on one shared H100.", "rev-vdW-DF2 relaxation of a slab in our DFT code, 4 runs (112 atoms): 83 to 99 s each on 16 vCPUs (AMD EPYC).", "rev-vdW-DF2 single point on a slab in our DFT code, with a search for lower electronic states, 4 runs (112 to 133 atoms): 46 to 984 s each on 16 vCPUs (AMD EPYC).", "a search for a fragment's poses with the learned potential PET-MAD (121 atoms): 662 s on 16 vCPUs (AMD EPYC).", "a search for a step's saddles with the learned potential PET-MAD, 2 runs (121 to 133 atoms): 1,608 to 2,309 s each on 16 vCPUs (AMD EPYC).", "a search for a fragment's poses among spectators with the learned potential PET-MAD (133 atoms): 906 s on 16 vCPUs (AMD EPYC).", "rev-vdW-DF2 search for a saddle and its ends in our DFT code, with the learned potential PET-MAD choosing the steps (133 atoms): 1,672 s on 16 vCPUs (AMD EPYC).", "r²SCAN+rVV10 single point on a slab in our DFT code, with a search for lower electronic states, 2 runs (112 to 133 atoms): 363 to 471 s each on 16 vCPUs (AMD EPYC).", "optB88-vdW single point on a slab in our DFT code, with a search for lower electronic states, 2 runs (112 to 133 atoms): 110 to 252 s each on 16 vCPUs (AMD EPYC).", "RPBE single point on a slab in our DFT code, with a search for lower electronic states, 2 runs (112 to 133 atoms): 75 to 138 s each on 16 vCPUs (AMD EPYC).", "rev-vdW-DF2 force constants of an adsorbate by finite differences in our DFT code, 4 runs (133 atoms): 1,042 to 1,626 s each on 16 vCPUs (AMD EPYC)."]}